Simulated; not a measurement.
{"formula": "C4H4O6Pb", "space_group": "P2_12_12_1", "property": "refractive index and optical absorption", "method": {"name": "r²SCAN with spin–orbit coupling, by independent particles, with the shift that would give HSE06's gap without the coupling, and without excitons, local fields or phonons", "program": "dft", "known_error": "In our tests it missed 15 measured gaps of compounds of Tl, Pb or Bi by 0.4 eV on average, mostly too low, and eight refractive indices were 4% too high."}, "notes": ["Each transition is smeared by 0.1 eV, which limits how well an onset is placed.", "The remaining notes are on the crystal's structure and ground state.", "The gap in r²SCAN+rVV10 is typically 20 to 30% too narrow, by our tests.", "With spin–orbit coupling a gap in r²SCAN+rVV10 is usually too narrow, so it needn't be nearer the real one than the gap without."], "caution": "The crystal's structure or ground state is in some doubt; see the notes after the results.", "structure": {"cell": {"a": 8.028, "b": 8.181, "c": 8.707}, "sites": [["Pb", "4a", 0.0929, 0.202, 0.2542], ["H", "4a", 0.0306, 0.6012, 0.7171], ["H", "4a", 0.0112, 0.8422, 0.8416], ["H", "4a", 0.1216, 0.8701, 0.464], ["H", "4a", 0.1261, 0.6145, 0.9765], ["C", "4a", 0.0388, 0.0279, 0.6992], ["C", "4a", 0.0707, 0.4975, 0.9428], ["C", "4a", 0.1856, 0.1294, 0.6383], ["C", "4a", 0.2193, 0.3858, 0.9151], ["O", "4a", 0.0277, 0.9439, 0.4318], ["O", "4a", 0.0976, 0.8832, 0.7679], ["O", "4a", 0.1476, 0.2628, 0.5745], ["O", "4a", 0.1695, 0.9266, 0.1472], ["O", "4a", 0.1704, 0.561, 0.3262], ["O", "4a", 0.2236, 0.2507, 0.9859]], "relaxed_in": "r²SCAN+rVV10", "starting_structure": "a measured one from the Crystallography Open Database"}, "values": {"refractive_index_at_long_wavelengths": 1.82, "electronic_permittivity": 3.3, "refractive_index_at_589_nm": 1.85, "refractive_index_at_589_nm_by_polarisation": {"along a": 1.89, "along b": 1.86, "along c": 1.8}, "birefringence_at_long_wavelengths": 0.085, "birefringence_at_589_nm": 0.09, "abbe_number": 36, "onset_of_direct_absorption_at_1_per_μm_eV": 5.08, "onset_above_band_gap_eV": 0.11, "onset_of_direct_absorption_at_10_per_μm_eV": 5.44, "direct_absorption_at_589_nm_per_μm": 0, "efficiency_of_an_ideal_solar_cell_0.5_μm_thick_by_direct_absorption_percent": 0.0}, "ground_state": {"method": "r²SCAN+rVV10", "program": "dft", "energy_above_hull_meV_per_atom": 133, "magnetic_order": "none"}, "notes_on_the_results": {"notes": ["Every transition is moved up by 1.00 eV, which without the coupling would make the least direct gap 5.43 eV, as in HSE06. The coupling narrows r²SCAN's least direct gap by 0.36 eV, to 4.07 eV, which the shift makes 5.07 eV. It narrows r²SCAN's band gap by 0.33 eV, and the same change turns the 5.31 eV in HSE06 into 4.97 eV.", "The polarisations' onsets lie close together: their spread, from where one reaches 1 per μm to where all do, is 0.06 eV.", "Up to 12 eV, the mean ε₂, smoothed by 0.1 eV, has peaks of 2.3 at 5.7 eV and 3.8 at 7.8 eV.", "Without the coupling, by the same functional and shift, absorption would reach 1 per μm at 5.60 eV, which is 0.29 eV above its band gap of 5.31 eV; the spread between polarisations would be 0.16 eV; the index at 589 nm would be 1.83; the Abbe number would be 40.9; a film's efficiency would be 0.0%.", "The remaining notes are on the crystal's structure and ground state.", "The ground state's band edges weren't searched for again with spin–orbit coupling, so its gap with that may be too wide."]}, "run_times": {"this_property": ["r²SCAN single point, 2 runs (60 atoms): 11 s (3×3×3 k-mesh) and 36 s (96 k-points) on 16 vCPUs (AMD EPYC).", "r²SCAN single point with band energies, 2 runs (60 atoms, 3×3×3 k-mesh): 15 s (bands at 8 k-points) and 33 s (bands at 42 k-points) on 16 vCPUs (AMD EPYC).", "HSE06 single point with band energies (60 atoms, 3×3×3 k-mesh, bands at 7 k-points): 52 s on 32 vCPUs (AMD EPYC).", "r²SCAN+SOC single point with band energies (60 atoms, 3×3×3 k-mesh, with a search for the band edges over many further k-points): 41 s on 16 vCPUs (AMD EPYC).", "r²SCAN+SOC single point with independent-particle optics (60 atoms, 3×3×3 k-mesh, 9×9×9 k-mesh for the optics, 562 bands): 22 min on 16 vCPUs (AMD EPYC).", "r²SCAN single point with independent-particle optics, 2 runs (60 atoms, 281 bands): 55 s (36 k-points, 18-point k-mesh for the optics, k·p interpolation between the k-points) and 3.8 min (3×3×3 k-mesh, 9×9×9 k-mesh for the optics) on 16 vCPUs (AMD EPYC).", "Together these used 8.2 vCPU-hours."]}}